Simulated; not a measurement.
{"formula": "LaPuCd2As2O2", "space_group": "P4mm", "property": "magnetic ordering temperature, exchange couplings and magnons", "method": {"name": "r²SCAN fit to collinear orders' energies, with a classical Monte Carlo", "program": "The DFT code and UppASD 6.0.2", "known_error": "Our tests had too few crystals with such spins to give its error."}, "notes": ["These values belong to the calculated collinear order, which may well not be the real one, and another order would have others.", "The couplings are from the energies of collinear orders, with the relaxed crystal held. 14 runs were made, in cells of up to 32 atoms. The k-meshes have 32 to 75 points.", "The Curie–Weiss temperature is much rougher than an ordering temperature, and can have the wrong sign where couplings compete.", "With the same couplings, quantum spins S would have mean-field and Curie–Weiss temperatures (S + 1)/S times as large as these classical ones.", "The remaining notes are on the crystal's structure and ground state.", "A partly filled 5f shell has several states in r²SCAN, and a calculation can end in one that is up to 0.1 eV per atom above the lowest, with another gap and another ranking of the magnetic orders.", "r²SCAN puts the filled 5f levels of plutonium too high and the empty ones too low, so the real gap may be much wider than r²SCAN's.", "The ground state's two gaps alone don't show whether spin–orbit coupling has inverted the bands.", "With spin–orbit coupling a gap in r²SCAN is usually too narrow, unless the bands are inverted, so it needn't be nearer the real one than the gap without.", "r²SCAN can choose the wrong magnetic order, or give one to a crystal that really has none."], "caution": "Some of these results are doubtful; see the notes after them.", "values": {"neel_temperature_K": null}, "structure": {"cell": {"a": 4.2, "c": 9.212}, "sites": [["La", "1a", 0, 0, 0], ["Pu", "1b", 0.5, 0.5, 0.2458], ["Cd", "2c", 0.5, 0, 0.6248], ["As", "1a", 0, 0, 0.4334], ["As", "1b", 0.5, 0.5, 0.822], ["O", "2c", 0.5, 0, 0.1315]], "relaxed_in": "r²SCAN", "starting_structure": "a calculated one from the Open Quantum Materials Database"}, "ground_state": {"method": "r²SCAN", "program": "dft", "energy_above_hull_meV_per_atom": 25, "magnetic_order": "antiferromagnetic"}, "notes_on_the_results": {"notes": ["Because of the f moments of Pu, none of the figures below is given as a value.", "They are fitted to E = −Σ J e·e over pairs of unit vectors, so a positive J favours parallel spins. There are 4 couplings, out to 9.2 Å, which take in those of longer bonds. Of the couplings, 2 are too small to tell from none, and taken as none. The fit misses the energies by 0.70 meV per spin, where those energies span 78 meV per spin. The spins are Pu 5.0 μB, by the orders' net moments. Spin–orbit coupling is left out, and the functional describes the f moments of Pu badly, so what follows may be far from the truth. One of the orders lies 75 meV per spin below the calculated order.", "The chief couplings in meV, each with the first atom's number of such neighbours and how their spins lie: Pu–Pu −0.7 (4 at 4.20 Å, opposed), −18.9 (4 at 8.40 Å, parallel).", "All of one atom's couplings add up to: Pu −72.8 meV. In such a sum each counts as positive where it favours this order. In the model, parallel spins lie 2.8 meV per spin above this order, with the structure held.", "Cooled in UppASD, the model ends in a spiral or canted state, 74 meV per spin below this order. In that state the Pu–Pu pairs at 4.20 Å that are opposed in this order have a mean cosine of 0.00, and the Pu–Pu pairs at 8.40 Å that are parallel in this order have a mean cosine of −1.00.", "In a classical Monte Carlo (UppASD) the cooled state orders at 44 K, against 293 K in mean field. That state isn't the collinear order that was calculated. In two directions or three the order has next to no stiffness against a slow twist, since its couplings are weak there, or cancel. The Monte Carlo's figure then rests on what little holds the order together, and on the shape of the sample that was simulated, so it isn't given as a value. Whether and where the real crystal orders would also depend on quantum fluctuations and on the anisotropy, which is left out. The Curie–Weiss temperature is −304 K for these classical spins.", "The remaining notes are on the crystal's structure and ground state.", "The ground state's moments on plutonium are the spins alone, without the orbital moments that spin–orbit coupling brings. The real moments on plutonium, and their order, may be quite different, or they may vanish."]}, "run_times": {"this_property": ["r²SCAN single point, 10 runs (16 atoms, spin-polarised): from 1.9 min (75 k-points) to 7.9 min (64 k-points) on 4 vCPUs (Intel Xeon), summing to 35 min.", "r²SCAN single point, 4 runs (32 atoms, spin-polarised): from 94 s (32 k-points) to 21 min (36 k-points) on 16 vCPUs, summing to 40 min.", "UppASD, classical Heisenberg Monte Carlo temperature scan with the model's ground state (2 spins and 8 couplings per cell, supercells of some thousands of spins): 40 s on 16 vCPUs (Intel Xeon).", "Together these used 13 vCPU-hours."]}}